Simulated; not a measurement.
{"formula": "Sc3AlB4", "space_group": "Pmmm", "property": "Bader charges", "method": {"name": "r²SCAN, with Bader's analysis of the density", "program": "our DFT code", "known_error": "In our tests on over 100 crystals, our DFT code's and VASP's mean charges of an element differed by 0.01 e in the median, and by about 0.3 e at most, in perchlorates, where our DFT code's match a calculation with all the electrons."}, "notes": ["Sites are numbered by element in the order of the structure's list, and are given only where an element's atoms differ by 0.05 e or more.", "A Bader charge is not an oxidation state: in a salt it's usually smaller, and in an alloy it also counts how the atoms share the space.", "Our own script averages the atoms' charges, and gives any maximum of the density on a bond between two like atoms of a non-metal or metalloid to those atoms.", "Electrons between the atoms, as in an electride, count as an atom's unless the density has a maximum there."], "structure": {"cell": {"a": 3.159, "b": 3.566, "c": 8.635}, "sites": [["Sc", "1a", 0, 0, 0], ["Sc", "2s", 0.5, 0, 0.3093], ["Al", "1g", 0, 0.5, 0.5], ["B", "2r", 0, 0.5, 0.2054], ["B", "2t", 0.5, 0.5, 0.1057]], "relaxed_in": "r²SCAN", "starting_structure": "a calculated one from the Open Quantum Materials Database"}, "values": {"mean_charges_e": {"Sc": 1.52, "Al": -0.29, "B": -1.07}, "charges_of_unlike_sites_e": {"Sc1": 1.59, "Sc2": 1.49, "B1": -1.36, "B2": -0.77}, "mean_basin_volumes_Å3": {"Sc": 10.1, "Al": 19.1, "B": 12.0}}, "ground_state": {"method": "r²SCAN", "program": "our DFT code", "energy_above_hull_meV_per_atom": 36, "magnetic_order": "none"}, "run_times": {"this_property": ["Our DFT code, r²SCAN single point with Bader charges (8 atoms, 880 k-points): 19 s on 4 vCPUs (AMD EPYC)."]}}